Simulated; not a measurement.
{"formula": "CaCu3Ti4O12", "space_group": "Im-3", "property": "vacancy", "of": {"defect": "O vacancy", "charge": 0}, "method": {"name": "r²SCAN supercell, relaxed in a fixed cell", "program": "dft", "known_error": "In 25 pure metals the vacancy's energy was 0.3 eV from the measured one on average and up to 1.1 eV off, and O's in twelve oxides 0.8 eV and up to 1.9; no alloy or metallic compound was checked, and of magnetic compounds only two oxides, whose O vacancies were 0.3 and 0.9 eV too high."}, "notes": ["It is in an antiferromagnetic supercell of 80 atoms that repeats every 10.4 Å.", "In the compound the chemical potential of O is at most its element's, and wherever it is lower, the vacancy costs less by as much.", "This functional tends to spread electrons that may really be localised, with a distortion and a deep level, and no starting structure was made to localise a single one.", "Only the neutral defect was calculated, though in a crystal with a gap a charged one may cost less.", "The remaining notes are on the crystal's structure and ground state.", "r²SCAN can choose the wrong magnetic order, or give one to a crystal that really has none."], "caution": "The crystal's structure or ground state is in some doubt; see the notes after the results.", "values": {"formation_energy_with_its_atom_put_in_its_element_eV": 3.69, "the_same_with_no_atom_moved_eV": 4.96, "element_as": "O₂ molecules", "change_of_net_moment_muB": null}, "structure": {"cell": {"a": 7.387}, "sites": [["Ca", "2a", 0, 0, 0], ["Cu", "6b", 0, 0.5, 0.5], ["Ti", "8c", 0.25, 0.25, 0.25], ["O", "24g", 0, 0.1777, 0.3032]], "relaxed_in": "r²SCAN", "starting_structure": "a measured one from the Crystallography Open Database"}, "ground_state": {"method": "r²SCAN", "program": "dft", "energy_above_hull_meV_per_atom": 11, "magnetic_order": "antiferromagnetic"}, "notes_on_the_results": {"notes": ["Relaxing moves the nearest atoms: 1 Cu by 0.10 Å inwards; 2 Ti by 0.25 Å outwards.", "It has a net moment of 0.64 μB. This cell's electrons don't divide between the spins in whole numbers, as a lone defect's would, so its moment is unsure. The crystal's gap in r²SCAN is 1.23 eV, and the vacancy leaves 2.0 electrons in it, about 0.7 eV above the valence band, and 1.0 electrons in the conduction band or near it. Electrons or holes crowd the band of so small a cell, and an estimate of that, 0.03 eV, has been taken off the energy. Even so, the vacancy's energy can lie 0.5 eV from a lone one's.", "A learned potential (PET-OMat) gave DFT its first guess, and found no other low minimum by pushing the atoms around this vacancy.", "The remaining notes are on the crystal's structure and ground state.", "Without a U, the gap in r²SCAN of a compound with moments on an open d shell can be several times too narrow."]}, "run_times": {"this_property": ["The learned potential PET-OMat, relaxations of a supercell with a vacancy (79 atoms, 1 defect position): 38 s on 16 vCPUs (AMD EPYC).", "r²SCAN relaxation in a fixed cell, 2 runs (2×2×2 k-mesh, spin-polarised, 5 steps): 30 s (79 atoms) and 73 s (80 atoms) on 16 vCPUs.", "r²SCAN single point, 2 runs (79 atoms, spin-polarised): 44 s (2×2×2 k-mesh) and 83 s (3×3×3 k-mesh) on 16 vCPUs (Intel Xeon).", "r²SCAN single point, 3 runs (spin-polarised): from 17 s (40 atoms, 16 k-points) to 1.7 min (79 atoms, 2×2×2 k-mesh) on 4 vCPUs, summing to 2.6 min.", "Together these used 82 vCPU-minutes.", "Its runs, timed or not, include those on the perfect crystal, but not any shared ones behind its element's energy."]}}